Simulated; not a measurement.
{"formula": "BaMg5Zn2", "space_group": "Immm", "property": "plasma frequency and Fermi velocity", "method": {"name": "r²SCAN", "program": "The DFT code and BoltzTraP2 26.3.1", "known_error": "In our tests on 28 metals, its plasma frequencies missed the measured ones by 13% in the median and were mostly too high, most of all in the magnets Fe and FeSn, at 1.7 and 2.6 times the measured."}, "notes": ["BoltzTraP2 interpolated the bands from 1272 irreducible k-points. The sums over the Fermi surface are at 300 K, without spin–orbit coupling. The plasma frequency is Drude's, unscreened. All electrons are taken to have one mean free path λ, which isn't calculated. Correlations that make electrons heavier are left out."], "values": {"plasma_frequency_eV": 4.95, "rms_fermi_velocity_1e5_m_per_s": 6.91, "resistivity_times_mean_free_path_1e-16_ohm_m2": 14.6, "lowest_plasma_frequency_eV": 4.39, "highest_plasma_frequency_eV": 5.82, "resistivity_times_mean_free_path_along_best_axis_1e-16_ohm_m2": 10.9, "resistivity_times_mean_free_path_along_worst_axis_1e-16_ohm_m2": 18.6}, "structure": {"cell": {"a": 4.411, "b": 8.258, "c": 10.97}, "sites": [["Ba", "2a", 0, 0, 0], ["Mg", "2d", 0.5, 0, 0.5], ["Mg", "8l", 0, 0.185, 0.3411], ["Zn", "4j", 0.5, 0, 0.2498]], "relaxed_in": "r²SCAN", "starting_structure": "a calculated one from the Open Quantum Materials Database"}, "ground_state": {"method": "r²SCAN", "program": "dft", "energy_above_hull_meV_per_atom": 5, "magnetic_order": "none"}, "notes_on_the_results": {"notes": ["The plasma frequency is 5.82 eV along a, 4.52 along c and 4.39 along b, with a root mean square of 4.95. On their own k-mesh, these sums have 0.49 states per eV and atom at the Fermi level.", "The resistivity times λ is 10.9 × 10⁻¹⁶ Ω m² along a, 16.9 along c and 18.6 along b, with a harmonic mean of 14.6."]}, "run_times": {"this_property": ["r²SCAN single point with band energies (8 atoms, 288 k-points, bands at 78 k-points): 18 s on 4 vCPUs (AMD EPYC).", "r²SCAN single point with band energies, 6 runs (8 atoms, 288 k-points): from 10 s (bands at 188 k-points) to 25 s (bands at 1,272 k-points) on 16 vCPUs (AMD EPYC), summing to 93 s.", "BoltzTraP2, band interpolation and Boltzmann transport, 4 runs (8 atoms, 6 bands): from 10 s (78 irreducible k-points) to 20 s (1,272 irreducible k-points) on 4 vCPUs (AMD EPYC), summing to 57 s.", "Together these used 30 vCPU-minutes."]}}